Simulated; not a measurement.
{"material": "amorphous SiO₂/largely crystalline HfO₂ with an oxide layer of 75% Mo and 25% Dy", "family": "dipole layers between amorphous silica and largely crystalline hafnia", "design": {"dopant": "Mo", "codopant": "Dy", "share": 25}, "added_cations_1e14_per_cm2": {"Dy": 1.81, "Mo": 5.44}, "method": "Learned potentials made this structure. NEP89 quenched the two films, and PET-MAD relaxed them, and then, with every mass set to 25 u, melted the middle of the stack at 5000 K, held it at 3200 K for 4.5 ps, cooled it to 1400 K in 9 ps and then to 100 K, and relaxed it. r²SCAN in our DFT code at 500 eV (PAW, Γ point, dipole correction) then relaxed it for up to 12 steps, towards 0.12 eV/Å. Atoms tagged 0 stayed where the potentials put them, and those tagged 2 moved as one body. The undoped stacks' and crystalline oxides' values were calculated beforehand in our DFT code, with the same PAW files. A threshold shift is the vacuum step of a blank, which is the same stack with a layer of HfO₂, less this stack's. The learned potential is poor for open 4f shells, so it melted Y in place of Dy, and only the DFT relaxation tells the two apart. There Dy is trivalent, with its 4f electrons held in the core, so their levels are left out of the gap.", "check_against_measurements": "This method missed its check: for six elements, differences between mean shifts were 0.32 V off, where 0.25 was allowed and predicting no change gives 0.44. That supports a large change's direction, and not its size. The other quantities are unchecked. Measured with Dy alone, in other stacks: about −0.25 V from a 1 nm cap, of which an unknown share reached the interface (Van Elshocht et al., Journal of Vacuum Science and Technology B 27, 209, 2009). No measured shift was compared for Mo.", "limits": "There is no silicon channel, gate metal or fixed charge, and the layer was put at the interface by hand. The potentials have no explicit long-range electrostatics. PET-MAD's energies favour large dipoles more than r²SCAN's do, so it probably exaggerates differences between layers. The slab's free faces can set its gap. The melt's height is fixed by an assumed volume for each oxide, which the added thickness mostly repeats.", "note": "This is one small glass. Its step scatters from glass to glass by 0.6 to 1.2 V, depending on the layer, so only the mean of many is a prediction. A state's shares are as our DFT code divides it among the atoms, and another division would give other shares.", "caution": "Some of these results are doubtful; see the notes after them.", "zero_of_the_shifts": "The blank only adds HfO₂ to HfO₂, which should shift nothing, yet its vacuum step lies 0.26 ± 0.05 V from that of the stack with no layer, for an unknown cause. So the zero of these shifts is unsure by about that much, and those from the blank were mostly more negative than the measured ones. This layer's mean shift is negative from the blank and positive from the stack with no layer, so the calculation doesn't show which way it moves a threshold.", "threshold_shift_of_all_cells_V": {"mean": -0.153, "standard_error": 0.077, "cells": 123, "mean_from_the_stack_with_no_layer": 0.105}, "r2SCAN": {"vacuum_step_hafnia_less_silica_eV": -1.337, "slab_gap_eV": 1.585, "highest_filled_state_shares": {"O": 0.94, "Si": 0.0, "Hf": 0.05, "Mo": 0.01, "Dy": 0.0}, "lowest_empty_state_shares": {"O": 0.38, "Si": 0.02, "Hf": 0.0, "Mo": 0.6, "Dy": 0.0}, "threshold_shift_V": -0.045, "largest_force_left_eV_per_angstrom": 0.301, "dopants": {"Dy": {"effective_coordination_number": 4.61, "oxygen_bond_angstrom": 2.226, "share_of_its_oxygens_on_Si": 0.45, "share_of_its_oxygens_on_Hf": 0.27}, "Mo": {"effective_coordination_number": 3.96, "oxygen_bond_angstrom": 1.784, "share_of_its_oxygens_on_Si": 0.17, "share_of_its_oxygens_on_Hf": 0.46}}, "Si_O_Si_bridges": 43, "oxygens_on_one_Si": 10, "O_O_bonds": 0}, "structure_from_the_learned_potentials": {"cell_angstrom": [10.5, 10.5, 30.0], "elements": "O O O O O O O O Si O Si O O O Si O Si O O Si O Si O O Si Si Si O O O Si O O O Si O Si O O O Si O O O O O O O O Si Si Si Si O Si O O O O Si O O Si O Si O Si O O O Si Si Hf O O Hf Hf O O O O Hf O O O O O Hf O Hf O O O O Hf O O Hf O Hf O Hf O O O O O O Hf O O O O Hf Hf Hf O Hf O O Hf O O O Hf O Hf O O O Hf Hf O O Hf O Hf O O O Hf O Hf O Mo O Dy O O O O Mo Mo O O Mo O O O Mo O O O O Dy O O Mo O O O O O", "tags": "00101010110110110010100000011110010101010110100010100010111100111010101121212222121221211112112121121212221122221211212211212212212211211112121111111111111111111111111111111", "positions_angstrom": [[5.346, 7.885, 5.365], [6.791, 5.822, 5.766], [3.844, 9.144, 13.635], [0.037, 2.566, 6.581], [9.235, 7.376, 10.44], [3.437, 4.273, 8.0], [5.732, 3.862, 14.381], [1.665, 0.792, 5.613], [1.011, 9.883, 12.002], [8.263, 1.27, 12.934], [1.586, 2.216, 6.375], [7.221, 5.077, 9.786], [8.147, 9.682, 10.22], [2.336, 8.826, 7.112], [7.593, 0.512, 9.45], [1.927, 3.379, 9.987], [7.77, 0.373, 6.214], [4.191, 5.452, 5.742], [5.683, 5.134, 12.097], [1.474, 7.513, 7.588], [6.912, 2.343, 16.151], [8.383, 5.905, 6.035], [7.542, 0.557, 7.81], [5.347, 9.317, 7.562], [9.937, 8.491, 5.825], [5.214, 8.133, 8.676], [2.143, 9.734, 5.751], [2.652, 7.178, 11.733], [2.358, 8.965, 16.269], [4.136, 8.282, 9.837], [9.313, 1.489, 11.615], [5.153, 6.782, 7.761], [8.458, 3.424, 7.901], [3.545, 3.569, 12.862], [2.932, 2.97, 8.815], [10.239, 2.705, 11.923], [5.375, 6.476, 6.164], [6.094, 0.69, 10.007], [8.534, 5.994, 7.661], [1.922, 9.471, 10.718], [9.028, 3.075, 6.403], [5.786, 2.63, 11.863], [9.816, 4.938, 9.771], [8.937, 9.77, 5.915], [0.497, 5.936, 11.981], [9.098, 7.178, 5.289], [3.725, 9.862, 5.31], [1.899, 6.135, 6.808], [8.514, 1.638, 10.197], [8.52, 4.809, 8.771], [7.774, 8.123, 10.32], [2.922, 4.879, 6.569], [5.168, 9.394, 5.933], [10.449, 7.977, 7.28], [6.476, 3.875, 15.842], [0.84, 8.941, 5.046], [6.774, 8.015, 9.077], [1.875, 0.402, 12.966], [6.871, 7.3, 11.41], [1.424, 7.082, 12.832], [6.382, 10.398, 5.5], [2.355, 1.893, 7.762], [2.621, 8.049, 10.352], [4.239, 2.35, 9.588], [5.131, 3.793, 12.859], [8.192, 1.866, 5.706], [5.078, 1.672, 10.76], [2.261, 3.598, 5.778], [1.77, 7.317, 9.177], [8.988, 4.465, 5.551], [9.636, 5.918, 11.064], [6.978, 5.666, 11.328], [3.893, 2.394, 24.528], [1.587, 0.712, 17.744], [2.604, 4.147, 24.898], [7.944, 6.046, 20.78], [1.228, 4.146, 23.429], [0.105, 9.396, 23.132], [7.885, 5.889, 22.938], [7.88, 9.391, 22.937], [0.327, 5.006, 16.753], [3.89, 9.394, 24.529], [2.335, 8.882, 19.268], [5.358, 5.895, 23.131], [5.044, 7.644, 24.95], [6.674, 4.141, 21.172], [2.632, 9.394, 22.946], [0.118, 4.234, 19.697], [5.271, 8.301, 18.831], [8.542, 8.871, 17.394], [7.02, 10.48, 18.159], [7.85, 7.643, 24.89], [9.21, 0.803, 20.94], [3.999, 4.147, 21.048], [1.227, 7.647, 23.43], [1.541, 7.588, 21.296], [2.599, 0.644, 24.9], [0.113, 7.481, 19.546], [9.444, 7.435, 21.29], [3.895, 5.894, 24.526], [9.25, 4.099, 21.137], [6.479, 4.146, 23.424], [6.662, 0.681, 21.16], [10.29, 7.647, 24.954], [5.046, 4.145, 24.951], [2.602, 7.647, 24.902], [6.953, 7.549, 16.897], [4.084, 10.494, 20.717], [9.138, 9.394, 24.521], [2.635, 5.898, 22.945], [0.108, 2.397, 23.132], [5.354, 9.397, 23.134], [1.492, 4.224, 21.286], [9.14, 2.396, 24.522], [5.596, 0.66, 19.415], [0.205, 0.821, 19.506], [5.041, 0.646, 24.953], [2.796, 2.447, 20.814], [7.848, 0.647, 24.886], [10.288, 0.645, 24.95], [8.128, 1.577, 17.554], [7.34, 9.195, 13.415], [7.851, 4.148, 24.899], [10.357, 7.878, 17.455], [6.471, 0.646, 23.421], [7.882, 2.403, 22.938], [8.514, 9.219, 20.982], [0.111, 5.897, 23.137], [10.293, 4.144, 24.952], [1.616, 0.677, 21.194], [1.225, 0.646, 23.428], [9.14, 5.893, 24.524], [5.568, 0.683, 14.095], [4.07, 6.851, 16.823], [6.474, 7.646, 23.42], [8.282, 8.295, 19.199], [5.412, 4.156, 19.478], [4.328, 2.28, 19.431], [1.472, 5.889, 19.256], [2.633, 2.392, 22.947], [2.904, 5.861, 20.763], [5.356, 2.397, 23.133], [8.066, 2.466, 20.825], [1.401, 2.596, 19.409], [2.972, 9.081, 20.875], [8.003, 4.63, 15.562], [1.535, 3.76, 12.002], [9.544, 0.138, 17.904], [4.32, 0.043, 17.734], [5.73, 4.526, 17.118], [6.91, 7.72, 21.359], [2.856, 0.048, 16.785], [3.702, 0.289, 13.48], [6.844, 2.41, 19.087], [10.425, 9.408, 20.073], [5.522, 6.915, 17.882], [9.383, 2.558, 19.028], [4.184, 5.743, 19.163], [8.441, 5.365, 12.023], [7.323, 0.211, 14.109], [0.129, 4.081, 14.148], [3.177, 0.977, 15.213], [9.664, 2.454, 16.238], [10.171, 0.109, 11.59], [1.801, 6.819, 16.48], [8.089, 10.396, 15.718], [9.408, 5.819, 19.291], [9.782, 4.095, 15.635], [6.66, 5.825, 19.175], [4.035, 7.711, 21.12], [1.714, 6.603, 14.312], [0.657, 8.517, 12.814], [4.181, 0.675, 11.741]]}, "structure_after_r2SCAN": {"cell_angstrom": [10.5, 10.5, 30.0], "elements": "O O O O O O O O Si O Si O O O Si O Si O O Si O Si O O Si Si Si O O O Si O O O Si O Si O O O Si O O O O O O O O Si Si Si Si O Si O O O O Si O O Si O Si O Si O O O Si Si Hf O O Hf Hf O O O O Hf O O O O O Hf O Hf O O O O Hf O O Hf O Hf O Hf O O O O O O Hf O O O O Hf Hf Hf O Hf O O Hf O O O Hf O Hf O O O Hf Hf O O Hf O Hf O O O Hf O Hf O Mo O Dy O O O O Mo Mo O O Mo O O O Mo O O O O Dy O O Mo O O O O O", "tags": "00101010110110110010100000011110010101010110100010100010111100111010101121212222121221211112112121121212221122221211212211212212212211211112121111111111111111111111111111111", "positions_angstrom": [[5.346, 7.885, 5.365], [6.791, 5.822, 5.766], [3.93, 9.053, 13.258], [0.037, 2.566, 6.581], [9.234, 7.321, 10.471], [3.437, 4.273, 8.0], [5.985, 3.656, 14.102], [1.665, 0.792, 5.613], [0.986, 9.77, 12.028], [8.333, 1.445, 12.89], [1.586, 2.216, 6.375], [7.216, 5.061, 9.758], [8.257, 9.612, 10.118], [2.336, 8.826, 7.112], [7.668, 0.455, 9.426], [1.997, 3.379, 10.018], [7.77, 0.373, 6.214], [4.191, 5.452, 5.742], [5.632, 5.067, 11.979], [1.474, 7.513, 7.588], [7.14, 1.837, 15.583], [8.383, 5.905, 6.035], [7.542, 0.557, 7.81], [5.347, 9.317, 7.562], [9.937, 8.491, 5.825], [5.214, 8.133, 8.676], [2.143, 9.734, 5.751], [2.678, 7.069, 11.654], [2.673, 8.585, 15.759], [4.113, 8.298, 9.815], [9.411, 1.443, 11.586], [5.153, 6.782, 7.761], [8.458, 3.424, 7.901], [3.649, 3.342, 12.824], [2.932, 2.97, 8.815], [10.453, 2.576, 11.82], [5.375, 6.476, 6.164], [6.153, 0.566, 9.954], [8.534, 5.994, 7.661], [1.843, 9.371, 10.709], [9.028, 3.075, 6.403], [5.858, 2.563, 11.635], [9.815, 4.898, 9.762], [8.937, 9.77, 5.915], [0.499, 5.876, 11.943], [9.098, 7.178, 5.289], [3.725, 9.862, 5.31], [1.899, 6.135, 6.808], [8.587, 1.574, 10.183], [8.52, 4.809, 8.771], [7.787, 8.089, 10.33], [2.922, 4.879, 6.569], [5.168, 9.394, 5.933], [10.449, 7.977, 7.28], [6.668, 3.406, 15.531], [0.84, 8.941, 5.046], [6.753, 8.002, 9.113], [1.896, 0.326, 12.887], [6.876, 7.256, 11.415], [1.493, 6.954, 12.78], [6.382, 10.398, 5.5], [2.355, 1.893, 7.762], [2.611, 7.996, 10.318], [4.311, 2.32, 9.412], [5.21, 3.654, 12.68], [8.192, 1.866, 5.706], [5.118, 1.607, 10.568], [2.261, 3.598, 5.778], [1.761, 7.264, 9.158], [8.988, 4.465, 5.551], [9.627, 5.855, 11.065], [6.962, 5.63, 11.295], [4.126, 2.009, 23.942], [1.997, 0.13, 17.542], [2.836, 3.762, 24.312], [8.227, 5.678, 20.226], [1.46, 3.76, 22.842], [0.338, 9.011, 22.546], [8.118, 5.504, 22.352], [8.112, 9.006, 22.351], [0.525, 4.328, 16.719], [4.122, 9.008, 23.943], [2.678, 8.274, 18.661], [5.591, 5.51, 22.544], [5.276, 7.259, 24.363], [6.924, 3.766, 20.588], [2.864, 9.009, 22.36], [0.397, 3.878, 19.019], [5.647, 8.11, 18.507], [8.889, 8.482, 16.847], [7.404, 10.025, 17.77], [8.082, 7.257, 24.304], [9.42, 0.436, 20.379], [4.218, 3.749, 20.467], [1.459, 7.262, 22.844], [1.778, 7.196, 20.735], [2.831, 0.259, 24.314], [0.367, 7.141, 19.054], [9.685, 7.095, 20.786], [4.128, 5.508, 23.94], [9.516, 3.708, 20.499], [6.711, 3.76, 22.837], [6.885, 0.247, 20.628], [10.523, 7.261, 24.367], [5.278, 3.759, 24.365], [2.834, 7.262, 24.315], [7.212, 7.269, 16.423], [4.264, 10.086, 20.128], [9.371, 9.008, 23.935], [2.868, 5.512, 22.359], [0.34, 2.011, 22.546], [5.587, 9.011, 22.547], [1.724, 3.873, 20.669], [9.372, 2.01, 23.936], [5.861, 0.211, 18.898], [0.455, 0.467, 18.991], [5.274, 0.26, 24.367], [3.038, 2.056, 20.228], [8.081, 0.262, 24.3], [10.521, 0.26, 24.364], [8.403, 1.111, 17.054], [7.398, 9.413, 12.871], [8.084, 3.762, 24.313], [10.696, 7.478, 16.928], [6.704, 0.261, 22.835], [8.114, 2.018, 22.352], [8.742, 8.867, 20.413], [0.343, 5.512, 22.551], [10.525, 3.758, 24.366], [1.834, 0.33, 20.634], [1.457, 0.26, 22.842], [9.372, 5.508, 23.938], [5.558, 0.631, 13.798], [4.443, 6.618, 16.466], [6.706, 7.26, 22.834], [8.675, 7.87, 18.64], [5.641, 3.751, 18.911], [4.6, 1.852, 18.91], [1.786, 5.572, 18.631], [2.866, 2.007, 22.36], [3.157, 5.47, 20.212], [5.588, 2.011, 22.546], [8.32, 2.12, 20.254], [1.671, 2.231, 18.803], [3.207, 8.645, 20.298], [8.176, 4.211, 15.562], [1.655, 3.764, 12.025], [9.886, -0.253, 17.325], [4.752, -0.391, 17.12], [5.798, 3.833, 16.792], [7.155, 7.338, 20.757], [3.167, -0.372, 16.388], [3.752, 0.204, 13.21], [7.1, 1.971, 18.535], [10.714, 9.062, 19.552], [5.861, 6.722, 17.54], [9.636, 2.163, 18.428], [4.516, 5.457, 18.702], [8.416, 5.291, 12.004], [7.363, 0.246, 13.874], [0.237, 4.061, 13.977], [3.264, 0.814, 14.994], [9.881, 1.961, 15.627], [10.103, -0.025, 11.714], [2.159, 6.491, 16.319], [8.245, 10.042, 15.298], [9.686, 5.489, 18.776], [9.957, 3.693, 15.449], [6.953, 5.461, 18.569], [4.285, 7.326, 20.658], [1.884, 6.294, 14.154], [0.75, 8.397, 12.879], [4.128, 0.658, 11.485]]}, "notes_on_the_results": {"known_limit": "Where our DFT code holds a lanthanide's 4f shell in the core, it uses pslibrary's PAW files with an added f projector. That projector was set by agreement with VASP, so a repeat in VASP isn't wholly independent. "}, "run_times": ["melt and quench of 2 cells with the learned potential PET-MAD, 64 runs (173 atoms): 3,286 to 8,444 s each on 4 vCPUs (AMD EPYC, Intel Xeon).", "r²SCAN relaxation in our DFT code, 126 runs (173 atoms): 131 to 970 s each on 16 vCPUs (AMD EPYC, Intel Xeon).", "HSE06 single point in our DFT code, 4 runs (173 atoms): 811 to 1,374 s each on 16 vCPUs (AMD EPYC, Intel Xeon)."]}